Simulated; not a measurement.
{"material": "amorphous HfSrO₃ on GaN", "family": "amorphous insulators on GaN and silicon carbide", "design": {"channel": "GaN", "host": "Sr", "guest": "Hf", "share": 0.5, "nitrogen": 0}, "what": "one periodic stack of amorphous HfSrO₃ and GaN(0001), with two interfaces", "formula": "Ga120Hf21Sr21H18N120O72", "method": "Quenched from the melt with the learned potential PET-MAD, and partly relaxed in r²SCAN with the channel's inner planes held. The barriers use this stack's line-up, HSE06 edges for the channel, and dielectric-dependent PBE0 edges for the vibrating glass. The channel is two mirrored halves, whose backs are capped with hydrogen and face each other across a gap.", "check_against_measurements": {"summary": "Barriers for holes were compared with 18 photoemission values from three groups, mostly of simple oxides on GaN. A change of insulator within one group's values was 0.63 eV off, against 1.03 eV for predicting no change, but among the metal oxides alone it was hardly better than predicting no change. Barriers for electrons failed the same check (1.6 eV off, no better than no change), and oxynitrides, the interface's own dipole and the other properties are unchecked.", "properties": {"barrier for holes": {"bar": "missed, with an error in a change of 0.63 eV, where 0.5 was allowed and predicting no change gives 1.03", "least_change_taken_as_resolved": "0.65 eV"}}, "failed": {"barrier for electrons": "an error in a change of 1.63 eV, against a bar of 0.50 and 1.60 for predicting no change"}}, "known_limit": "Against 12 measured cases on GaN and SiC, ten of this method's conduction edges were within about 0.8 eV, as often high as low. MgO's was about 3 eV too low, and that of an oxide of Al and Ti 1.5 eV too high. So a change in the barrier for electrons between insulators was no better than predicting none.", "caveats": ["By our own rule, a cell is partly crystallised if its cations' strongest Bragg peak is over half a perfect crystal's. Glassy ones have 0.15 to 0.4 of it, and some lie between.", "The hybrid's gaps of these glasses can miss those of real films by about 2 eV either way. Silica's is 9.9 eV against a measured 8.9 (Afanas'ev and Stesmans, 2000), and MgO's barriers on GaN are 2.3 eV for holes and 0.1 for electrons, against a measured 1.2 and 2.8 (Supardan and colleagues, 2019)."], "against_photoemission": "This very pair wasn't compared. In the check's HfO₂ on GaN, the barrier for holes is 0.31 eV above the median of 2 series of measurements (whose values span 1.3 eV). This design may miss by another amount.", "quench_ps": 13.8, "partly_crystallised": false, "strongest_bragg_peak_of_the_cations": 0.233, "barriers_ev": {"electrons": 1.21, "holes": 1.274}, "r2scan_gap_at_one_k_point_ev": 2.223, "largest_force_left_ev_angstrom": 0.115, "structure_from_learned_potential": {"lattice_angstrom": [[9.567, 5.524, 0.0], [-9.567, 5.524, 0.0], [0.0, 0.0, 48.992]], "sites_fractional": [["Ga", 0.9995, 0.4942, 0.5727], ["Ga", 0.1661, 0.8295, 0.5739], ["Ga", 0.002, 0.9993, 0.5726], ["Ga", 0.1711, 0.3361, 0.5742], ["Ga", 0.3342, 0.6704, 0.5729], ["Ga", 0.3287, 0.1626, 0.5739], ["Ga", 0.4998, 0.4968, 0.5644], ["Ga", 0.6685, 0.8285, 0.5744], ["Ga", 0.5008, 0.0003, 0.5742], ["Ga", 0.6679, 0.3297, 0.5741], ["Ga", 0.8371, 0.6605, 0.573], ["Ga", 0.8324, 0.1629, 0.5715], ["N", 0.1648, 0.663, 0.5597], ["N", 0.3317, 0.9966, 0.5604], ["N", 0.1664, 0.1669, 0.5598], ["N", 0.3362, 0.5044, 0.5589], ["N", 0.5056, 0.8351, 0.5605], ["N", 0.4996, 0.3289, 0.5597], ["N", 0.6704, 0.6637, 0.5597], ["N", 0.8327, 0.9944, 0.5598], ["N", 0.6643, 0.164, 0.5593], ["N", 0.8321, 0.4944, 0.5595], ["N", 0.0009, 0.8307, 0.56], ["N", 0.0028, 0.3306, 0.5596], ["Ga", 0.166, 0.6664, 0.5199], ["Ga", 0.3331, 0.999, 0.5204], ["Ga", 0.1667, 0.1669, 0.5201], ["Ga", 0.3312, 0.5005, 0.5188], ["Ga", 0.5013, 0.8343, 0.5204], ["Ga", 0.5001, 0.3301, 0.5191], ["Ga", 0.6695, 0.6689, 0.519], ["Ga", 0.8334, 0.9993, 0.52], ["Ga", 0.6659, 0.1659, 0.5199], ["Ga", 0.8331, 0.4989, 0.5199], ["Ga", 0.0009, 0.8334, 0.52], ["Ga", 0.0005, 0.3332, 0.5199], ["N", 0.0, 0.5, 0.5066], ["N", 0.1667, 0.8333, 0.5066], ["N", 0.0, 0.0, 0.5066], ["N", 0.1667, 0.3333, 0.5066], ["N", 0.3333, 0.6667, 0.5066], ["N", 0.3333, 0.1667, 0.5066], ["N", 0.5, 0.5, 0.5066], ["N", 0.6667, 0.8333, 0.5066], ["N", 0.5, 0.0, 0.5066], ["N", 0.6667, 0.3333, 0.5066], ["N", 0.8333, 0.6667, 0.5066], ["N", 0.8333, 0.1667, 0.5066], ["Ga", 0.0, 0.5, 0.4667], ["Ga", 0.1667, 0.8333, 0.4667], ["Ga", 0.0, 0.0, 0.4667], ["Ga", 0.1667, 0.3333, 0.4667], ["Ga", 0.3333, 0.6667, 0.4667], ["Ga", 0.3333, 0.1667, 0.4667], ["Ga", 0.5, 0.5, 0.4667], ["Ga", 0.6667, 0.8333, 0.4667], ["Ga", 0.5, 0.0, 0.4667], ["Ga", 0.6667, 0.3333, 0.4667], ["Ga", 0.8333, 0.6667, 0.4667], ["Ga", 0.8333, 0.1667, 0.4667], ["N", 0.1667, 0.6667, 0.4536], ["N", 0.3333, 1.0, 0.4536], ["N", 0.1667, 0.1667, 0.4536], ["N", 0.3333, 0.5, 0.4536], ["N", 0.5, 0.8333, 0.4536], ["N", 0.5, 0.3333, 0.4536], ["N", 0.6667, 0.6667, 0.4536], ["N", 0.8333, 1.0, 0.4536], ["N", 0.6667, 0.1667, 0.4536], ["N", 0.8333, 0.5, 0.4536], ["N", 0.0, 0.8333, 0.4536], ["N", 1.0, 0.3333, 0.4536], ["Ga", 0.1667, 0.6667, 0.4137], ["Ga", 0.3333, 1.0, 0.4137], ["Ga", 0.1667, 0.1667, 0.4137], ["Ga", 0.3333, 0.5, 0.4137], ["Ga", 0.5, 0.8333, 0.4137], ["Ga", 0.5, 0.3333, 0.4137], ["Ga", 0.6667, 0.6667, 0.4137], ["Ga", 0.8333, 1.0, 0.4137], ["Ga", 0.6667, 0.1667, 0.4137], ["Ga", 0.8333, 0.5, 0.4137], ["Ga", 0.0, 0.8333, 0.4137], ["Ga", 1.0, 0.3333, 0.4137], ["N", 0.0, 0.5, 0.4006], ["N", 0.1667, 0.8333, 0.4006], ["N", 0.0, 0.0, 0.4006], ["N", 0.1667, 0.3333, 0.4006], ["N", 0.3333, 0.6667, 0.4006], ["N", 0.3333, 0.1667, 0.4006], ["N", 0.5, 0.5, 0.4006], ["N", 0.6667, 0.8333, 0.4006], ["N", 0.5, 0.0, 0.4006], ["N", 0.6667, 0.3333, 0.4006], ["N", 0.8333, 0.6667, 0.4006], ["N", 0.8333, 0.1667, 0.4006], ["Ga", 0.0, 0.5, 0.3606], ["Ga", 0.1667, 0.8333, 0.3606], ["Ga", 0.0, 0.0, 0.3606], ["Ga", 0.1667, 0.3333, 0.3606], ["Ga", 0.3333, 0.6667, 0.3606], ["Ga", 0.3333, 0.1667, 0.3606], ["Ga", 0.5, 0.5, 0.3606], ["Ga", 0.6667, 0.8333, 0.3606], ["Ga", 0.5, 0.0, 0.3606], ["Ga", 0.6667, 0.3333, 0.3606], ["Ga", 0.8333, 0.6667, 0.3606], ["Ga", 0.8333, 0.1667, 0.3606], ["N", 0.1667, 0.6667, 0.3476], ["N", 0.3333, 1.0, 0.3476], ["N", 0.1667, 0.1667, 0.3476], ["N", 0.3333, 0.5, 0.3476], ["N", 0.5, 0.8333, 0.3476], ["N", 0.5, 0.3333, 0.3476], ["N", 0.6667, 0.6667, 0.3476], ["N", 0.8333, 1.0, 0.3476], ["N", 0.6667, 0.1667, 0.3476], ["N", 0.8333, 0.5, 0.3476], ["N", 0.0, 0.8333, 0.3476], ["N", 1.0, 0.3333, 0.3476], ["H", 0.3333, 1.0, 0.3268], ["H", 0.1667, 0.1667, 0.3268], ["H", 0.3333, 0.5, 0.3268], ["H", 0.5, 0.8333, 0.3268], ["H", 0.6667, 0.6667, 0.3268], ["H", 0.6667, 0.1667, 0.3268], ["H", 0.8333, 0.5, 0.3268], ["H", 0.0, 0.8333, 0.3268], ["H", 1.0, 0.3333, 0.3268], ["Ga", 0.0009, 0.5026, 0.0078], ["Ga", 0.1719, 0.8448, 1.0], ["Ga", 0.9996, 0.0051, 0.0005], ["Ga", 0.1724, 0.3357, 0.0004], ["Ga", 0.3291, 0.6677, 0.9958], ["Ga", 0.3361, 0.1694, 0.0014], ["Ga", 0.4986, 0.5, 0.9986], ["Ga", 0.6677, 0.8355, 0.9984], ["Ga", 0.502, 0.0039, 0.9984], ["Ga", 0.6627, 0.3352, 0.0005], ["Ga", 0.8305, 0.669, 0.9986], ["Ga", 0.8289, 0.1682, 0.0024], ["N", 0.1663, 0.6725, 0.0128], ["N", 0.3382, 0.0044, 0.014], ["N", 0.1675, 0.1678, 0.0138], ["N", 0.3342, 0.5051, 0.0121], ["N", 0.498, 0.8339, 0.0112], ["N", 0.5004, 0.3373, 0.014], ["N", 0.6648, 0.6666, 0.0126], ["N", 0.8319, 0.003, 0.0137], ["N", 0.6646, 0.1704, 0.0138], ["N", 0.8329, 0.5032, 0.013], ["N", 0.9983, 0.8354, 0.0121], ["N", 0.0031, 0.3354, 0.0135], ["Ga", 0.1699, 0.67, 0.0534], ["Ga", 0.3349, 0.0009, 0.0532], ["Ga", 0.1669, 0.1664, 0.0533], ["Ga", 0.3344, 0.5017, 0.0521], ["Ga", 0.4999, 0.8335, 0.0515], ["Ga", 0.4998, 0.3342, 0.0532], ["Ga", 0.6659, 0.6666, 0.0523], ["Ga", 0.8325, 0.9991, 0.0532], ["Ga", 0.6651, 0.1664, 0.0532], ["Ga", 0.8312, 0.5007, 0.0537], ["Ga", 0.9997, 0.8333, 0.0524], ["Ga", 0.0008, 0.3318, 0.0541], ["N", 0.0, 0.5, 0.0661], ["N", 0.1667, 0.8333, 0.0661], ["N", 0.0, 0.0, 0.0661], ["N", 0.1667, 0.3333, 0.0661], ["N", 0.3333, 0.6667, 0.0661], ["N", 0.3333, 0.1667, 0.0661], ["N", 0.5, 0.5, 0.0661], ["N", 0.6667, 0.8333, 0.0661], ["N", 0.5, 0.0, 0.0661], ["N", 0.6667, 0.3333, 0.0661], ["N", 0.8333, 0.6667, 0.0661], ["N", 0.8333, 0.1667, 0.0661], ["Ga", 0.0, 0.5, 0.106], ["Ga", 0.1667, 0.8333, 0.106], ["Ga", 0.0, 0.0, 0.106], ["Ga", 0.1667, 0.3333, 0.106], ["Ga", 0.3333, 0.6667, 0.106], ["Ga", 0.3333, 0.1667, 0.106], ["Ga", 0.5, 0.5, 0.106], ["Ga", 0.6667, 0.8333, 0.106], ["Ga", 0.5, 0.0, 0.106], ["Ga", 0.6667, 0.3333, 0.106], ["Ga", 0.8333, 0.6667, 0.106], ["Ga", 0.8333, 0.1667, 0.106], ["N", 0.1667, 0.6667, 0.1191], ["N", 0.3333, 1.0, 0.1191], ["N", 0.1667, 0.1667, 0.1191], ["N", 0.3333, 0.5, 0.1191], ["N", 0.5, 0.8333, 0.1191], ["N", 0.5, 0.3333, 0.1191], ["N", 0.6667, 0.6667, 0.1191], ["N", 0.8333, 1.0, 0.1191], ["N", 0.6667, 0.1667, 0.1191], ["N", 0.8333, 0.5, 0.1191], ["N", 0.0, 0.8333, 0.1191], ["N", 1.0, 0.3333, 0.1191], ["Ga", 0.1667, 0.6667, 0.159], ["Ga", 0.3333, 1.0, 0.159], ["Ga", 0.1667, 0.1667, 0.159], ["Ga", 0.3333, 0.5, 0.159], ["Ga", 0.5, 0.8333, 0.159], ["Ga", 0.5, 0.3333, 0.159], ["Ga", 0.6667, 0.6667, 0.159], ["Ga", 0.8333, 1.0, 0.159], ["Ga", 0.6667, 0.1667, 0.159], ["Ga", 0.8333, 0.5, 0.159], ["Ga", 0.0, 0.8333, 0.159], ["Ga", 1.0, 0.3333, 0.159], ["N", 0.0, 0.5, 0.1721], ["N", 0.1667, 0.8333, 0.1721], ["N", 0.0, 0.0, 0.1721], ["N", 0.1667, 0.3333, 0.1721], ["N", 0.3333, 0.6667, 0.1721], ["N", 0.3333, 0.1667, 0.1721], ["N", 0.5, 0.5, 0.1721], ["N", 0.6667, 0.8333, 0.1721], ["N", 0.5, 0.0, 0.1721], ["N", 0.6667, 0.3333, 0.1721], ["N", 0.8333, 0.6667, 0.1721], ["N", 0.8333, 0.1667, 0.1721], ["Ga", 0.0, 0.5, 0.212], ["Ga", 0.1667, 0.8333, 0.212], ["Ga", 0.0, 0.0, 0.212], ["Ga", 0.1667, 0.3333, 0.212], ["Ga", 0.3333, 0.6667, 0.212], ["Ga", 0.3333, 0.1667, 0.212], ["Ga", 0.5, 0.5, 0.212], ["Ga", 0.6667, 0.8333, 0.212], ["Ga", 0.5, 0.0, 0.212], ["Ga", 0.6667, 0.3333, 0.212], ["Ga", 0.8333, 0.6667, 0.212], ["Ga", 0.8333, 0.1667, 0.212], ["N", 0.1667, 0.6667, 0.2251], ["N", 0.3333, 1.0, 0.2251], ["N", 0.1667, 0.1667, 0.2251], ["N", 0.3333, 0.5, 0.2251], ["N", 0.5, 0.8333, 0.2251], ["N", 0.5, 0.3333, 0.2251], ["N", 0.6667, 0.6667, 0.2251], ["N", 0.8333, 1.0, 0.2251], ["N", 0.6667, 0.1667, 0.2251], ["N", 0.8333, 0.5, 0.2251], ["N", 0.0, 0.8333, 0.2251], ["N", 1.0, 0.3333, 0.2251], ["H", 0.3333, 1.0, 0.2459], ["H", 0.1667, 0.1667, 0.2459], ["H", 0.3333, 0.5, 0.2459], ["H", 0.5, 0.8333, 0.2459], ["H", 0.6667, 0.6667, 0.2459], ["H", 0.6667, 0.1667, 0.2459], ["H", 0.8333, 0.5, 0.2459], ["H", 0.0, 0.8333, 0.2459], ["H", 1.0, 0.3333, 0.2459], ["O", 0.1683, 0.3124, 0.9627], ["Hf", 0.7407, 0.8292, 0.7941], ["Sr", 0.7842, 0.9051, 0.709], ["O", 0.2928, 0.125, 0.9136], ["Sr", 0.7272, 0.7923, 0.8651], ["O", 0.3335, 0.1688, 0.6107], ["Hf", 0.6502, 0.5156, 0.9341], ["O", 0.9447, 0.2455, 0.6572], ["O", 0.6791, 0.04, 0.7262], ["O", 0.8604, 0.4545, 0.8243], ["O", 0.081, 0.3317, 0.8579], ["O", 0.2359, 0.2851, 0.7502], ["O", 0.7866, 0.1635, 0.8681], ["Hf", 0.8384, 0.3078, 0.6348], ["Sr", 0.0926, 0.6862, 0.9354], ["O", 0.2822, 0.4955, 0.6769], ["O", 0.662, 0.3149, 0.6116], ["O", 0.4683, 0.4162, 0.9108], ["Hf", 0.585, 0.0484, 0.8757], ["O", 0.9607, 0.3734, 0.7431], ["O", 0.9891, 0.0339, 0.8606], ["Sr", 0.7018, 0.4835, 0.677], ["O", 0.3521, 0.9125, 0.7814], ["Hf", 0.3514, 0.0158, 0.9377], ["O", 0.5486, 0.8605, 0.8781], ["O", 0.855, 0.6615, 0.6108], ["O", 0.5485, 0.6993, 0.7126], ["O", 0.8349, 0.2001, 0.965], ["O", 0.3616, 0.009, 0.6602], ["Sr", 0.4979, 0.8018, 0.9323], ["O", 0.6596, 0.1994, 0.6587], ["O", 0.3657, 0.3222, 0.8284], ["Hf", 0.94, 0.6616, 0.824], ["O", 0.9954, 0.2117, 0.7806], ["O", 0.296, 0.6638, 0.9597], ["O", 0.8039, 0.7337, 0.8198], ["O", 0.4633, 0.7887, 0.6596], ["Sr", 0.4737, 0.461, 0.7339], ["O", 0.9603, 0.6746, 0.864], ["Hf", 0.723, 0.2531, 0.9362], ["O", 0.3474, 0.1751, 0.964], ["O", 0.8201, 0.1592, 0.6082], ["Hf", 0.4832, 0.1884, 0.6358], ["O", 0.354, 0.8375, 0.7117], ["O", 0.1141, 0.9402, 0.7393], ["O", 0.8712, 0.0221, 0.9156], ["O", 0.6867, 0.8374, 0.9618], ["O", 0.5108, 0.0649, 0.8406], ["O", 0.9375, 0.7465, 0.6607], ["Hf", 0.8357, 0.1671, 0.7509], ["O", 0.0022, 0.9901, 0.6106], ["Sr", 0.0438, 0.4061, 0.6923], ["Sr", 0.12, 0.1959, 0.8209], ["Sr", 0.8976, 0.4406, 0.8748], ["O", 0.4882, 0.4699, 0.9613], ["Sr", 0.1328, 0.9186, 0.8783], ["O", 0.704, 0.9437, 0.8179], ["Sr", 0.1675, 0.863, 0.6935], ["O", 0.2965, 0.8618, 0.9112], ["O", 0.4862, 0.0006, 0.6123], ["O", 0.8185, 0.6636, 0.9605], ["O", 0.6738, 0.358, 0.9632], ["O", 0.1995, 0.8798, 0.9635], ["Hf", 0.0061, 0.6429, 0.6363], ["O", 0.9075, 0.2895, 0.9168], ["O", 0.5474, 0.7014, 0.783], ["O", 0.5197, 0.0322, 0.9608], ["Sr", 0.1198, 0.1917, 0.6405], ["Hf", 0.3363, 0.8345, 0.6354], ["O", 0.9835, 0.0216, 0.9632], ["Sr", 0.4043, 0.5445, 0.6344], ["Hf", 0.4494, 0.501, 0.806], ["Hf", 0.072, 0.0841, 0.7532], ["O", 0.158, 0.0498, 0.7892], ["O", 0.9006, 0.4755, 0.6618], ["Hf", 0.9698, 0.1714, 0.8821], ["O", 0.6935, 0.6943, 0.9143], ["O", 0.1619, 0.8032, 0.6119], ["Hf", 0.8614, 0.8316, 0.6314], ["O", 0.3451, 0.6943, 0.6097], ["O", 0.1405, 0.8253, 0.8215], ["Sr", 0.4517, 0.1784, 0.8024], ["O", 0.9794, 0.6824, 0.7798], ["O", 0.2663, 0.5564, 0.733], ["O", 0.1752, 0.7007, 0.6611], ["O", 0.9759, 0.4812, 0.6103], ["Sr", 0.5432, 0.125, 0.7022], ["O", 0.1379, 0.256, 0.9112], ["O", 0.9992, 0.8298, 0.918], ["Sr", 0.8105, 0.2108, 0.8186], ["Hf", 0.9842, 0.1869, 0.9427], ["Sr", 0.475, 0.8383, 0.7514], ["Hf", 0.3793, 0.6816, 0.695], ["Sr", 0.6781, 0.9863, 0.6417], ["O", 0.6837, 0.8003, 0.6118], ["Hf", 0.8563, 0.8484, 0.937], ["O", 0.4938, 0.617, 0.8398], ["O", 0.5645, 0.1228, 0.912], ["O", 0.8337, 0.925, 0.6624], ["Sr", 0.4412, 0.8173, 0.825], ["Sr", 0.34, 0.4233, 0.871], ["O", 0.71, 0.2015, 0.7756], ["Hf", 0.1562, 0.4076, 0.7593], ["O", 0.4799, 0.3354, 0.6578], ["O", 0.5503, 0.4316, 0.782], ["O", 0.85, 0.9473, 0.7623], ["O", 0.2134, 0.3682, 0.6097], ["Hf", 0.3138, 0.2888, 0.9359], ["O", 0.9784, 0.1413, 0.7244], ["O", 0.7541, 0.4276, 0.9149], ["Hf", 0.1558, 0.869, 0.7808], ["O", 0.6369, 0.3841, 0.7206], ["O", 0.2627, 0.4753, 0.7939], ["Sr", 0.7792, 0.4474, 0.7635]]}, "structure_after_r2scan": {"lattice_angstrom": [[9.567, 5.524, 0.0], [-9.567, 5.524, 0.0], [0.0, 0.0, 48.992]], "sites_fractional": [["Ga", 0.9994, 0.497, 0.5732], ["Ga", 0.1661, 0.8308, 0.5737], ["Ga", 0.0026, 0.0004, 0.5719], ["Ga", 0.1694, 0.3346, 0.5745], ["Ga", 0.333, 0.6697, 0.5732], ["Ga", 0.3289, 0.1628, 0.5737], ["Ga", 0.5, 0.4975, 0.5643], ["Ga", 0.667, 0.8308, 0.5738], ["Ga", 0.4989, 0.9999, 0.5741], ["Ga", 0.6665, 0.3299, 0.5739], ["Ga", 0.8366, 0.6632, 0.5722], ["Ga", 0.8339, 0.1656, 0.573], ["N", 0.1646, 0.664, 0.5597], ["N", 0.3316, 0.997, 0.56], ["N", 0.1671, 0.1678, 0.5595], ["N", 0.3352, 0.5036, 0.5592], ["N", 0.5032, 0.8347, 0.5603], ["N", 0.4997, 0.3297, 0.5595], ["N", 0.6696, 0.6656, 0.5595], ["N", 0.8327, 0.9973, 0.56], ["N", 0.6653, 0.1641, 0.5598], ["N", 0.8315, 0.4957, 0.5596], ["N", 0.0014, 0.832, 0.5595], ["N", 0.0021, 0.3327, 0.56], ["Ga", 0.1659, 0.6664, 0.5201], ["Ga", 0.333, 0.999, 0.5204], ["Ga", 0.1669, 0.1672, 0.5201], ["Ga", 0.3309, 0.5005, 0.5191], ["Ga", 0.5007, 0.8343, 0.5204], ["Ga", 0.5001, 0.3301, 0.5192], ["Ga", 0.6694, 0.6692, 0.519], ["Ga", 0.8334, 0.0002, 0.5202], ["Ga", 0.6663, 0.1657, 0.5203], ["Ga", 0.8332, 0.499, 0.52], ["Ga", 0.0013, 0.8337, 0.5199], ["Ga", 0.0002, 0.3333, 0.5203], ["N", 0.0, 0.5, 0.5066], ["N", 0.1667, 0.8333, 0.5066], ["N", 0.0, 0.0, 0.5066], ["N", 0.1667, 0.3333, 0.5066], ["N", 0.3333, 0.6667, 0.5066], ["N", 0.3333, 0.1667, 0.5066], ["N", 0.5, 0.5, 0.5066], ["N", 0.6667, 0.8333, 0.5066], ["N", 0.5, 0.0, 0.5066], ["N", 0.6667, 0.3333, 0.5066], ["N", 0.8333, 0.6667, 0.5066], ["N", 0.8333, 0.1667, 0.5066], ["Ga", 0.0, 0.5, 0.4667], ["Ga", 0.1667, 0.8333, 0.4667], ["Ga", 0.0, 0.0, 0.4667], ["Ga", 0.1667, 0.3333, 0.4667], ["Ga", 0.3333, 0.6667, 0.4667], ["Ga", 0.3333, 0.1667, 0.4667], ["Ga", 0.5, 0.5, 0.4667], ["Ga", 0.6667, 0.8333, 0.4667], ["Ga", 0.5, 0.0, 0.4667], ["Ga", 0.6667, 0.3333, 0.4667], ["Ga", 0.8333, 0.6667, 0.4667], ["Ga", 0.8333, 0.1667, 0.4667], ["N", 0.1667, 0.6667, 0.4536], ["N", 0.3333, 1.0, 0.4536], ["N", 0.1667, 0.1667, 0.4536], ["N", 0.3333, 0.5, 0.4536], ["N", 0.5, 0.8333, 0.4536], ["N", 0.5, 0.3333, 0.4536], ["N", 0.6667, 0.6667, 0.4536], ["N", 0.8333, 1.0, 0.4536], ["N", 0.6667, 0.1667, 0.4536], ["N", 0.8333, 0.5, 0.4536], ["N", 0.0, 0.8333, 0.4536], ["N", 1.0, 0.3333, 0.4536], ["Ga", 0.1667, 0.6667, 0.4137], ["Ga", 0.3333, 1.0, 0.4137], ["Ga", 0.1667, 0.1667, 0.4137], ["Ga", 0.3333, 0.5, 0.4137], ["Ga", 0.5, 0.8333, 0.4137], ["Ga", 0.5, 0.3333, 0.4137], ["Ga", 0.6667, 0.6667, 0.4137], ["Ga", 0.8333, 1.0, 0.4137], ["Ga", 0.6667, 0.1667, 0.4137], ["Ga", 0.8333, 0.5, 0.4137], ["Ga", 0.0, 0.8333, 0.4137], ["Ga", 1.0, 0.3333, 0.4137], ["N", 0.0, 0.5, 0.4006], ["N", 0.1667, 0.8333, 0.4006], ["N", 0.0, 0.0, 0.4006], ["N", 0.1667, 0.3333, 0.4006], ["N", 0.3333, 0.6667, 0.4006], ["N", 0.3333, 0.1667, 0.4006], ["N", 0.5, 0.5, 0.4006], ["N", 0.6667, 0.8333, 0.4006], ["N", 0.5, 0.0, 0.4006], ["N", 0.6667, 0.3333, 0.4006], ["N", 0.8333, 0.6667, 0.4006], ["N", 0.8333, 0.1667, 0.4006], ["Ga", 0.0, 0.5, 0.3606], ["Ga", 0.1667, 0.8333, 0.3606], ["Ga", 0.0, 0.0, 0.3606], ["Ga", 0.1667, 0.3333, 0.3606], ["Ga", 0.3333, 0.6667, 0.3606], ["Ga", 0.3333, 0.1667, 0.3606], ["Ga", 0.5, 0.5, 0.3606], ["Ga", 0.6667, 0.8333, 0.3606], ["Ga", 0.5, 0.0, 0.3606], ["Ga", 0.6667, 0.3333, 0.3606], ["Ga", 0.8333, 0.6667, 0.3606], ["Ga", 0.8333, 0.1667, 0.3606], ["N", 0.1667, 0.6667, 0.3476], ["N", 0.3333, 1.0, 0.3476], ["N", 0.1667, 0.1667, 0.3476], ["N", 0.3333, 0.5, 0.3476], ["N", 0.5, 0.8333, 0.3476], ["N", 0.5, 0.3333, 0.3476], ["N", 0.6667, 0.6667, 0.3476], ["N", 0.8333, 1.0, 0.3476], ["N", 0.6667, 0.1667, 0.3476], ["N", 0.8333, 0.5, 0.3476], ["N", 0.0, 0.8333, 0.3476], ["N", 1.0, 0.3333, 0.3476], ["H", 0.3333, 1.0, 0.3268], ["H", 0.1667, 0.1667, 0.3268], ["H", 0.3333, 0.5, 0.3268], ["H", 0.5, 0.8333, 0.3268], ["H", 0.6667, 0.6667, 0.3268], ["H", 0.6667, 0.1667, 0.3268], ["H", 0.8333, 0.5, 0.3268], ["H", 0.0, 0.8333, 0.3268], ["H", 1.0, 0.3333, 0.3268], ["Ga", 0.0014, 0.5014, 0.0077], ["Ga", 0.1682, 0.8407, 0.0001], ["Ga", 0.9998, 0.0045, 0.0004], ["Ga", 0.1736, 0.3348, 0.0002], ["Ga", 0.3288, 0.6658, 0.9959], ["Ga", 0.3353, 0.1674, 0.002], ["Ga", 0.4995, 0.4989, 0.9984], ["Ga", 0.6679, 0.8345, 0.998], ["Ga", 0.4997, 0.9996, 0.9985], ["Ga", 0.6628, 0.3338, 0.9998], ["Ga", 0.8317, 0.6692, 0.9986], ["Ga", 0.8296, 0.1679, 0.0016], ["N", 0.1667, 0.6712, 0.0131], ["N", 0.3361, 0.001, 0.0139], ["N", 0.1674, 0.1669, 0.0139], ["N", 0.3353, 0.5035, 0.0121], ["N", 0.4986, 0.8319, 0.0114], ["N", 0.5011, 0.3359, 0.0138], ["N", 0.6656, 0.6659, 0.0123], ["N", 0.8319, 0.0027, 0.0134], ["N", 0.6643, 0.1686, 0.0131], ["N", 0.8328, 0.5019, 0.0127], ["N", 0.9975, 0.8352, 0.0125], ["N", 0.0038, 0.3342, 0.0134], ["Ga", 0.1699, 0.6699, 0.0533], ["Ga", 0.3346, 0.0004, 0.0531], ["Ga", 0.1667, 0.1663, 0.0533], ["Ga", 0.3346, 0.5015, 0.0521], ["Ga", 0.5, 0.8331, 0.0515], ["Ga", 0.5, 0.3343, 0.0531], ["Ga", 0.6658, 0.6666, 0.0521], ["Ga", 0.8324, 0.9991, 0.0529], ["Ga", 0.665, 0.1662, 0.0528], ["Ga", 0.8309, 0.5005, 0.0534], ["Ga", 0.9994, 0.8335, 0.0525], ["Ga", 0.0009, 0.3315, 0.0539], ["N", 0.0, 0.5, 0.0661], ["N", 0.1667, 0.8333, 0.0661], ["N", 0.0, 0.0, 0.0661], ["N", 0.1667, 0.3333, 0.0661], ["N", 0.3333, 0.6667, 0.0661], ["N", 0.3333, 0.1667, 0.0661], ["N", 0.5, 0.5, 0.0661], ["N", 0.6667, 0.8333, 0.0661], ["N", 0.5, 0.0, 0.0661], ["N", 0.6667, 0.3333, 0.0661], ["N", 0.8333, 0.6667, 0.0661], ["N", 0.8333, 0.1667, 0.0661], ["Ga", 0.0, 0.5, 0.106], ["Ga", 0.1667, 0.8333, 0.106], ["Ga", 0.0, 0.0, 0.106], ["Ga", 0.1667, 0.3333, 0.106], ["Ga", 0.3333, 0.6667, 0.106], ["Ga", 0.3333, 0.1667, 0.106], ["Ga", 0.5, 0.5, 0.106], ["Ga", 0.6667, 0.8333, 0.106], ["Ga", 0.5, 0.0, 0.106], ["Ga", 0.6667, 0.3333, 0.106], ["Ga", 0.8333, 0.6667, 0.106], ["Ga", 0.8333, 0.1667, 0.106], ["N", 0.1667, 0.6667, 0.1191], ["N", 0.3333, 1.0, 0.1191], ["N", 0.1667, 0.1667, 0.1191], ["N", 0.3333, 0.5, 0.1191], ["N", 0.5, 0.8333, 0.1191], ["N", 0.5, 0.3333, 0.1191], ["N", 0.6667, 0.6667, 0.1191], ["N", 0.8333, 1.0, 0.1191], ["N", 0.6667, 0.1667, 0.1191], ["N", 0.8333, 0.5, 0.1191], ["N", 0.0, 0.8333, 0.1191], ["N", 1.0, 0.3333, 0.1191], ["Ga", 0.1667, 0.6667, 0.159], ["Ga", 0.3333, 1.0, 0.159], ["Ga", 0.1667, 0.1667, 0.159], ["Ga", 0.3333, 0.5, 0.159], ["Ga", 0.5, 0.8333, 0.159], ["Ga", 0.5, 0.3333, 0.159], ["Ga", 0.6667, 0.6667, 0.159], ["Ga", 0.8333, 1.0, 0.159], ["Ga", 0.6667, 0.1667, 0.159], ["Ga", 0.8333, 0.5, 0.159], ["Ga", 0.0, 0.8333, 0.159], ["Ga", 1.0, 0.3333, 0.159], ["N", 0.0, 0.5, 0.1721], ["N", 0.1667, 0.8333, 0.1721], ["N", 0.0, 0.0, 0.1721], ["N", 0.1667, 0.3333, 0.1721], ["N", 0.3333, 0.6667, 0.1721], ["N", 0.3333, 0.1667, 0.1721], ["N", 0.5, 0.5, 0.1721], ["N", 0.6667, 0.8333, 0.1721], ["N", 0.5, 0.0, 0.1721], ["N", 0.6667, 0.3333, 0.1721], ["N", 0.8333, 0.6667, 0.1721], ["N", 0.8333, 0.1667, 0.1721], ["Ga", 0.0, 0.5, 0.212], ["Ga", 0.1667, 0.8333, 0.212], ["Ga", 0.0, 0.0, 0.212], ["Ga", 0.1667, 0.3333, 0.212], ["Ga", 0.3333, 0.6667, 0.212], ["Ga", 0.3333, 0.1667, 0.212], ["Ga", 0.5, 0.5, 0.212], ["Ga", 0.6667, 0.8333, 0.212], ["Ga", 0.5, 0.0, 0.212], ["Ga", 0.6667, 0.3333, 0.212], ["Ga", 0.8333, 0.6667, 0.212], ["Ga", 0.8333, 0.1667, 0.212], ["N", 0.1667, 0.6667, 0.2251], ["N", 0.3333, 1.0, 0.2251], ["N", 0.1667, 0.1667, 0.2251], ["N", 0.3333, 0.5, 0.2251], ["N", 0.5, 0.8333, 0.2251], ["N", 0.5, 0.3333, 0.2251], ["N", 0.6667, 0.6667, 0.2251], ["N", 0.8333, 1.0, 0.2251], ["N", 0.6667, 0.1667, 0.2251], ["N", 0.8333, 0.5, 0.2251], ["N", 0.0, 0.8333, 0.2251], ["N", 1.0, 0.3333, 0.2251], ["H", 0.3333, 1.0, 0.2459], ["H", 0.1667, 0.1667, 0.2459], ["H", 0.3333, 0.5, 0.2459], ["H", 0.5, 0.8333, 0.2459], ["H", 0.6667, 0.6667, 0.2459], ["H", 0.6667, 0.1667, 0.2459], ["H", 0.8333, 0.5, 0.2459], ["H", 0.0, 0.8333, 0.2459], ["H", 1.0, 0.3333, 0.2459], ["O", 0.1752, 0.3107, 0.9627], ["Hf", 0.7693, 0.8147, 0.7948], ["Sr", 0.821, 0.8964, 0.7048], ["O", 0.3048, 0.1208, 0.9138], ["Sr", 0.744, 0.792, 0.866], ["O", 0.3386, 0.1673, 0.6101], ["Hf", 0.6587, 0.5159, 0.9341], ["O", 0.9458, 0.279, 0.6607], ["O", 0.7159, 0.0313, 0.7246], ["O", 0.8869, 0.4486, 0.8231], ["O", 0.1068, 0.3328, 0.8583], ["O", 0.2683, 0.2822, 0.748], ["O", 0.8134, 0.1563, 0.8663], ["Hf", 0.8337, 0.3205, 0.6353], ["Sr", 0.0682, 0.6744, 0.9324], ["O", 0.2839, 0.5053, 0.678], ["O", 0.6583, 0.3134, 0.6112], ["O", 0.482, 0.4084, 0.9108], ["Hf", 0.6136, 0.0521, 0.8754], ["O", 0.0104, 0.3777, 0.7383], ["O", 0.013, 0.0327, 0.859], ["Sr", 0.6931, 0.5089, 0.679], ["O", 0.3807, 0.9004, 0.7831], ["Hf", 0.3381, 0.999, 0.9398], ["O", 0.5609, 0.8593, 0.877], ["O", 0.8512, 0.6724, 0.6099], ["O", 0.5934, 0.6722, 0.703], ["O", 0.8438, 0.205, 0.9643], ["O", 0.3698, 0.0089, 0.6605], ["Sr", 0.494, 0.8008, 0.9323], ["O", 0.6571, 0.1998, 0.6584], ["O", 0.3885, 0.3238, 0.8305], ["Hf", 0.9707, 0.6569, 0.825], ["O", 0.0264, 0.2066, 0.7775], ["O", 0.2956, 0.6585, 0.96], ["O", 0.8318, 0.7267, 0.8227], ["O", 0.4623, 0.7839, 0.6593], ["Sr", 0.515, 0.4723, 0.7385], ["O", 0.0002, 0.6635, 0.865], ["Hf", 0.7453, 0.2676, 0.9346], ["O", 0.3432, 0.1655, 0.9648], ["O", 0.8343, 0.1715, 0.6101], ["Hf", 0.4819, 0.1923, 0.6368], ["O", 0.3873, 0.8298, 0.7129], ["O", 0.1581, 0.9358, 0.742], ["O", 0.8806, 0.0247, 0.9145], ["O", 0.6876, 0.8368, 0.9613], ["O", 0.5435, 0.0713, 0.8402], ["O", 0.9201, 0.7558, 0.6608], ["Hf", 0.8803, 0.1731, 0.7467], ["O", 0.0028, 0.9926, 0.6095], ["Sr", 0.0573, 0.4664, 0.6891], ["Sr", 0.1452, 0.2009, 0.82], ["Sr", 0.9273, 0.4292, 0.873], ["O", 0.4946, 0.4684, 0.9611], ["Sr", 0.1541, 0.9145, 0.8774], ["O", 0.7153, 0.9308, 0.8146], ["Sr", 0.2106, 0.8762, 0.6964], ["O", 0.294, 0.8527, 0.9121], ["O", 0.4826, 0.994, 0.612], ["O", 0.8275, 0.6675, 0.9603], ["O", 0.676, 0.3546, 0.9623], ["O", 0.1786, 0.8641, 0.9633], ["Hf", 0.9961, 0.656, 0.6361], ["O", 0.929, 0.2987, 0.9162], ["O", 0.5882, 0.6776, 0.7788], ["O", 0.5028, 0.0097, 0.961], ["Sr", 0.0789, 0.187, 0.6425], ["Hf", 0.3321, 0.8285, 0.6352], ["O", 0.9857, 0.0206, 0.963], ["Sr", 0.396, 0.5281, 0.6346], ["Hf", 0.4772, 0.4972, 0.8068], ["Hf", 0.1056, 0.076, 0.7542], ["O", 0.2025, 0.056, 0.7908], ["O", 0.8819, 0.49, 0.6605], ["Hf", 0.9942, 0.1661, 0.8813], ["O", 0.6961, 0.6924, 0.9143], ["O", 0.1615, 0.8066, 0.6115], ["Hf", 0.8555, 0.8425, 0.6303], ["O", 0.3391, 0.6866, 0.61], ["O", 0.1719, 0.8254, 0.8234], ["Sr", 0.4649, 0.1778, 0.8049], ["O", 0.0117, 0.6792, 0.7816], ["O", 0.3373, 0.5717, 0.7361], ["O", 0.1637, 0.7058, 0.6612], ["O", 0.9738, 0.4933, 0.6107], ["Sr", 0.5886, 0.1445, 0.7045], ["O", 0.1522, 0.2528, 0.9114], ["O", 0.9968, 0.8332, 0.9151], ["Sr", 0.8194, 0.193, 0.8159], ["Hf", 0.9939, 0.1896, 0.9422], ["Sr", 0.5109, 0.84, 0.753], ["Hf", 0.4183, 0.6792, 0.6953], ["Sr", 0.6686, 0.991, 0.642], ["O", 0.6787, 0.8088, 0.6114], ["Hf", 0.8588, 0.8501, 0.9366], ["O", 0.52, 0.6218, 0.839], ["O", 0.5966, 0.1278, 0.9112], ["O", 0.8536, 0.9647, 0.6592], ["Sr", 0.455, 0.8177, 0.8265], ["Sr", 0.3622, 0.4322, 0.8714], ["O", 0.7524, 0.2046, 0.7711], ["Hf", 0.1981, 0.4095, 0.7569], ["O", 0.4852, 0.3489, 0.6563], ["O", 0.5758, 0.4159, 0.7851], ["O", 0.8985, 0.9241, 0.7656], ["O", 0.2038, 0.359, 0.6102], ["Hf", 0.3236, 0.2839, 0.9359], ["O", 0.0046, 0.1108, 0.7242], ["O", 0.7843, 0.4464, 0.9154], ["Hf", 0.1881, 0.8667, 0.7824], ["O", 0.6688, 0.3888, 0.7217], ["O", 0.2906, 0.4636, 0.7935], ["Sr", 0.8077, 0.4455, 0.7654]]}, "definitions": "The barrier for holes is the channel's valence edge less the insulator's, and that for electrons is the insulator's conduction edge less the channel's. By our own rule, the glass's valence edge passes over one filled level for every 20 anions, which in oxides usually puts it 0.2 to 0.7 eV under the highest, and with nitrogen can put it further. Its conduction edge passes over up to as many empty levels that are spread over fewer than ten atoms.", "run_times": ["r²SCAN and HSE06 on the channel's crystal (4 atoms): 11 s on 16 vCPUs (Intel Xeon).", "melt, quench and vibrations of the glass with PET-MAD, 6 runs (100 atoms): 870 to 2,480 s each on 4 vCPUs (AMD EPYC, Intel Xeon).", "r²SCAN relaxation of the glass in the DFT code, 6 runs (100 atoms): 321 to 1,198 s each on 16 vCPUs (AMD EPYC, Intel Xeon).", "levels of the glass in the DFT code, once with HSE06 and twice with dielectric-dependent PBE0, 6 runs (100 atoms): 383 to 1,085 s each on 16 vCPUs (AMD EPYC, Intel Xeon).", "melt and quench of the insulator on the channel with PET-MAD, 10 runs (282 atoms): 1,141 to 1,370 s each on 16 vCPUs (AMD EPYC).", "r²SCAN relaxation of the stack in the DFT code, 10 runs (372 atoms): 499 to 1,784 s each on 16 vCPUs (Intel Xeon)."]}